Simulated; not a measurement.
{"formula": "NbFeSn2", "space_group": "I4mm", "property": "electric field gradients and quadrupole couplings", "method": {"name": "r²SCAN", "program": "dft", "known_error": "In our tests on 74 crystals, none a known magnet or with a U, 83 quadrupole couplings lay typically 10% from the measured ones, but small ones can be far off, and in four salts with nearly degenerate d orbitals Fe's Mössbauer splittings were mostly 1.6 to 3 times too large."}, "notes": ["The gradients are for atoms at rest. Vzz is the tensor's principal value of largest size. A coupling is the size of eQVzz/h, for the isotope's tabulated quadrupole moment Q (Stone, IAEA, INDC(NDS)-0833, 2021). A site's number counts its element's sites in the structure's order.", "Spin–orbit coupling is left out, which can move the gradients at and beside Sn. In our tests it moved some heavy elements' by next to nothing, and Bi's in Bi₂Se₃ by over half.", "The gradients are those of the magnetic state, whose order, uneven filling of the orbitals or slight distortion can give a site a gradient or an asymmetry that the structure's symmetry forbids. Where it makes a site's atoms differ, the largest is given. An NQR line leaves out the hyperfine field of that order, which would split it.", "The remaining notes are on the crystal's structure and ground state.", "r²SCAN puts the magnetic metals Cr, Fe and Co too low in energy beside many of their compounds, so one that has been made can seem unstable, most of all where that element is among its competing phases.", "A non-collinear magnetic order, of which none was calculated, may be lower.", "r²SCAN can give a metal moments that are too large, or that the real one lacks, and can choose the wrong order."], "caution": "Some of these results are doubtful; see the notes after them.", "values": {"sites": {"Nb": {"Vzz_1e21_V_per_m2": 5.89, "asymmetry": 0.45, "Vzz_axis": "along c", "isotope": "93Nb", "quadrupole_coupling_size_MHz": 45.6, "highest_NQR_line_MHz": 7.46}, "Fe": {"Vzz_1e21_V_per_m2": -0.62, "asymmetry": 0.22}, "Sn1": {"Vzz_1e21_V_per_m2": -7.21, "asymmetry": 0.0}, "Sn2": {"Vzz_1e21_V_per_m2": -6.62, "asymmetry": 0.01}}}, "structure": {"cell": {"a": 3.156, "c": 15.864}, "sites": [["Nb", "2a", 0, 0, 0], ["Fe", "2a", 0, 0, 0.4074], ["Sn", "2a", 0, 0, 0.6248], ["Sn", "2a", 0, 0, 0.808]], "relaxed_in": "r²SCAN", "starting_structure": "a calculated one from the Alexandria database"}, "ground_state": {"method": "r²SCAN", "program": "dft", "energy_above_hull_meV_per_atom": 126, "magnetic_order": "antiferromagnetic"}, "notes_on_the_results": {"notes": ["By Löwdin's projections, Nb's d orbitals hold 4.48 electrons, and dxy + dx²−y² − (dxz + dyz)/2 − dz² is +0.09, with z along the axis of Vzz. These counts move charge from anions to cations, so they compare only between sites with like neighbours, and to about 0.03 electron. A positive imbalance makes Vzz more positive, but uneven p orbitals, which aren't counted, often outweigh it.", "At Fe, Sn1 and Sn2, a coarser mesh of k-points may change the gradient by up to a quarter, or by 0.04 × 10²¹ V/m² where it is small.", "The remaining notes are on the crystal's structure and ground state.", "In its magnetic order, a distortion strains the crystal by up to 1.2%, which is averaged out in the structure that is given."]}, "run_times": {"this_property": ["r²SCAN single point with electric field gradients, 2 runs (8 atoms, spin-polarised): 63 s (1,200 k-points) and 4.4 min (3,159 k-points) on 16 vCPUs (Intel Xeon).", "r²SCAN single point (8 atoms, 576 k-points, spin-polarised): 40 s on 16 vCPUs (AMD EPYC).", "Together these used 98 vCPU-minutes."]}}